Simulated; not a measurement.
{"formula": "Sm2O3", "space_group": "C2/m", "property": "band gap under pressure", "method": {"name": "r²SCAN, from cells of slightly less and more volume with the shape and atoms relaxed, at 0 K", "program": "our DFT code", "known_error": "In our tests of r²SCAN on nine mostly stiff crystals without moments, the gap's dE/d ln V was on average 1.0 eV from the measured one and its dE/dP 7 meV per GPa, though a soft crystal's error per GPa can be many times that; none of those tests used our PAW files with 4f in the core."}, "notes": ["With 4f held in the core, the band edges are those of the other electrons, and the real crystal may have a 4f level between them.", "The remaining notes are on the crystal's structure and ground state.", "A real form can lie above another if it is made at high pressure or temperature. DFT can also misrank two forms, as r²SCAN puts rutile above anatase, and hcp Co above bcc.", "Sm is calculated as trivalent, with its 4f electrons held in the core, so their moment and levels are left out. Its PAW file is pslibrary's, regenerated with an added f projector that was set by agreement with VASP.", "Sm's empty 4f level may really lie below the conduction band, and narrow the gap.", "The gap in r²SCAN is usually too narrow, unless a real 4f level lies inside it."], "caution": "The crystal's structure or ground state is in some doubt; see the notes after the results.", "structure": {"cell": {"a": 14.229, "b": 3.614, "c": 8.856, "beta": 99.91}, "sites": [["Sm", "4i", 0.1348, 0, 0.4879], ["Sm", "4i", 0.1904, 0, 0.1377], ["Sm", "4i", 0.4663, 0, 0.188], ["O", "2a", 0, 0, 0], ["O", "4i", 0.027, 0, 0.6558], ["O", "4i", 0.2964, 0, 0.3743], ["O", "4i", 0.3248, 0, 0.0279], ["O", "4i", 0.3712, 0, 0.7155]], "relaxed_in": "r²SCAN", "starting_structure": "a measured one from the Crystallography Open Database"}, "values": {"gap_slope_with_pressure_meV_per_GPa": 20.5, "gap_slope_with_log_volume_eV": -2.83, "least_direct_gap_slope_with_log_volume_eV": -2.36, "hydrostatic_bulk_modulus_GPa": 138}, "measured": ["Measured: bulk modulus 125 GPa (polycrystal, fit of published Young's and shear moduli to zero porosity and 0 degC).", "Measured: bulk modulus 153 GPa (powder, pressure-volume equation of state)."], "ground_state": {"method": "r²SCAN", "program": "our DFT code", "energy_above_hull_meV_per_atom": 14, "band_gap_eV": 4.28, "magnetic_order_without_4f_moments": "none"}, "notes_on_the_results": {"notes": ["With 2% less and more volume (steps of 0.02 in ln V), and the shape and atoms relaxed, the pressure changes by +2.84 and −2.70 GPa, which is a bulk modulus of 138 GPa. Each 1% of volume changes a by 0.56%, b by 0.17% and c by 0.32%, and the angles too.", "The r²SCAN gap changes by +61 meV when squeezed and by −53 meV when stretched, so dE/d ln V is −2.83 eV and dE/dP is 20.5 meV per GPa.", "The least direct gap changes by +51 meV when squeezed and by −44 meV when stretched, so its dE/d ln V is −2.36 eV and its dE/dP is 17.0 meV per GPa.", "The remaining notes are on the crystal's structure and ground state.", "The crystal lies 14 meV per atom above another structure of this formula, a measured one (COD 1537836) in space group Ia-3."]}, "run_times": {"this_property": ["Our DFT code, r²SCAN relaxation in a fixed cell, 9 runs (15 atoms, 200 k-points): from 13 s to 23 s (both of those: 4 steps) on 16 vCPUs (AMD EPYC), summing to 2.7 min.", "Our DFT code, r²SCAN single point with band energies, 3 runs (15 atoms, 60 k-points): from 5 s (bands at 57 k-points) to 7 s (bands at 50 k-points) on 16 vCPUs (AMD EPYC), summing to 17 s.", "Together these used 47 vCPU-minutes."]}}